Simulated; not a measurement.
{"formula": "BaBi2", "space_group": "C2/m", "property": "optical response and colour of a metal", "method": {"name": "r²SCAN+rVV10", "program": "dft", "known_error": "In our tests on 21 metals, its reflectance near 633 nm missed the measured one by 4 percentage points in the median, but by 19 to 28 in copper, TiN and AuAl₂, and in an earlier test by 38 in VN."}, "notes": ["The spectrum is that of independent particles, without local fields or spin–orbit coupling. The free electrons' damping isn't calculated, but taken as 0.1 eV. The transitions between bands are smeared by 0.1 eV, and their lifetimes, which would smooth peaks and dips, are left out.", "A reflectance is a flat surface's at normal incidence, and the colour is that of its mirror reflection in daylight. They and ε are means over polarisations. The film is free-standing and has that mean ε, and the sunlight is AM1.5G. The sphere is far smaller than the wavelength, and a value for a range is a mean over photon energy. The dip is the lowest clear local minimum from 390 to 750 nm, and its place is only rough.", "The lowest plasmon is taken as the first energy at which ε₁ rises through zero with an ε₂ under 2, or under 5 if that zero is sharp. The strongest peak of energy loss can lie far higher. Over 8 eV ε₁ often grazes zero, so the plasmon can be many eV wide, and another zero could have counted. Its energy hasn't been tested against measurement."], "structure": {"cell": {"a": 12.863, "b": 5.207, "c": 7.101, "beta": 99.48}, "sites": [["Ba", "4i", 0.1277, 0, 0.3109], ["Bi", "4i", 0.1986, 0, 0.8484], ["Bi", "4i", 0.4302, 0, 0.2998]], "relaxed_in": "r²SCAN+rVV10", "starting_structure": "a calculated one from the Open Quantum Materials Database"}, "values": {"unscreened_plasma_energy_of_free_electrons_eV": 3.37, "least_unscreened_plasma_energy_over_polarisations_eV": 1.47, "polarisation_of_plasmon_and_onset": "in the direction in which the crystal conducts best", "lowest_plasmon_eV": 10.57, "interband_onset_eV": null, "reflectance_percent": {"450 nm": 45, "550 nm": 47, "633 nm": 48, "650 nm": 48}, "permittivity_at_633_nm": {"ε1": 1.5, "ε2": 14}, "dip_in_reflectance": {"wavelength_nm": 420, "reflectance_percent": 43}, "interband_ε2": {"0.5 eV": 36, "0.75 eV": 27, "1 eV": 24, "1.25 eV": 17, "1.5 eV": 14, "2 eV": 14, "3 eV": 10, "5 eV": 6.1}, "colour_CIELAB": {"L*": 74, "a*": -1, "b*": 2, "C*": 2}, "sunlight_absorbed_by_an_opaque_piece_percent": 50, "daylight_through_a_10_nm_film_percent": 34, "width_of_hyperbolic_range_eV": 0.0, "absorption_of_a_small_sphere_in_water_um2_per_um3": {"400 to 700 nm": 16, "700 to 1350 nm": 5.1}, "mean_interband_ε2_from_800_to_2500_nm": 23}, "ground_state": {"method": "r²SCAN+rVV10", "program": "dft", "energy_above_hull_meV_per_atom": 87, "magnetic_order": "none"}, "notes_on_the_results": {"notes": ["The free electrons' plasma energy is 3.37 eV (4.0 along b, 4.0 at 48° from c and 1.5 at 38° from a). The plasmon is given for light polarised in the direction in which the crystal conducts best. With the transitions between bands, the lowest plasmon lies at 10.57 eV, where that polarisation's ε₁ rises through zero and ε₂, with the free electrons' part, is 0.54.", "For light polarised in the direction in which the crystal conducts best, the ε₂ of the transitions between bands is already over 1 at 0.3 eV, the lowest energy that is looked at, so no onset is given. A clear window, in which it stays under 1 just above the plasmon, is looked for only where the plasmon lies under 5 eV.", "At 633 nm, by axis, ε is −5.7 + 15i along b, 0.47 + 21i at 41° from c and 9.8 + 6.4i at 32° from a. Depending on the polarisation, the reflectance runs from 31 to 58%, a contrast of 27 points.", "The absorption of a small sphere of it in water has no strong, clear peak between 0.5 and 5 eV, but rises to 93 μm² per μm³ by 5 eV. The sphere's plasmon needs ε₁ near −3.5 and a small ε₂.", "From 0.41 eV to 4.93 eV, ε₁ is negative for one polarisation and positive for another. But to count as hyperbolic it has to be larger in size than ε₂ in both, and no such range is 0.05 eV wide. Within that stretch it comes nearest at 0.54 eV, where ε is −26 + 33i at 50° from a and 5.4 + 7.0i at 40° from c.", "The remaining notes are on the crystal's structure and ground state.", "The crystal lies 87 meV per atom above another structure of this formula, one built by analogy with a form of BaSb₂, in space group P2_1/m."]}, "run_times": {"this_property": ["r²SCAN+rVV10 single point with independent-particle optics (6 atoms, 288 k-points, 144-point k-mesh for the optics, 113 bands, k·p interpolation between the k-points): 61 s on 16 vCPUs (Intel Xeon)."]}}